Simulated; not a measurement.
{"formula": "Co3V2O8", "space_group": "Cmc2_1", "property": "infrared spectrum", "method": {"name": "r²SCAN+U (U = 2.3 eV on Co and 1 eV on V), from the harmonic vibrations at Γ and the Born charges, with those charges from Berry phases, and with the electronic permittivity in HSE06", "program": "dft", "known_error": "In our tests of r²SCAN on 200 measured infrared and Raman lines of 41 crystals, half of the frequencies were within 1.6% and nine in ten within 7%, soft ones worst, but no intensity was compared with a measurement; none of those tests was on a magnet."}, "notes": ["In our tests HSE06's electronic permittivity was 5% below the measured one in MnO, and 7 to 25% below PBEsol+U's in four oxides.", "By symmetry, the optical modes are 16A2, seen in Raman spectra alone; and 22A1 + 15B1 + 22B2, seen in both Raman and infrared spectra.", "Only a few kinds of bond are examined in naming a mode's motion, so it may also stretch others.", "The lines are at their harmonic, transverse frequencies. Stability away from Γ wasn't calculated. Intensities are areas, averaged over directions and for a mole of the formula as it's written. A relative one has the largest as 100, and is null where symmetry forbids the line. Brackets give the direction of the field that is absorbed. Only the main shares of the kinetic energy are given.", "The remaining notes are on the crystal's structure and ground state.", "The crystal's structure is within 0.1 Å of space group Cmce.", "In our tests on oxides, the gap in r²SCAN with a U missed measured ones by 0.5 eV on average, and was about as often too wide as too narrow.", "r²SCAN+U can choose the wrong magnetic order, or give one to a crystal that really has none.", "With a U, an order of the d orbitals can distort a crystal far more than it really does."], "caution": "Some of these results are doubtful; see the notes after them.", "structure": {"cell": {"a": 6.023, "b": 11.518, "c": 8.294}, "sites": [["Co", "4a", 0, 0.2482, 0], ["Co", "8b", 0.2496, 0.3834, 0.2484], ["V", "4a", 0, 0.1273, 0.3815], ["V", "4a", 0, 0.3725, 0.6189], ["O", "4a", 0, 0.0003, 0.7745], ["O", "4a", 0, 0.2484, 0.247], ["O", "4a", 0, 0.2502, 0.7521], ["O", "4a", 0, 0.4983, 0.7294], ["O", "8b", 0.23, 0.3687, 0.4995], ["O", "8b", 0.2305, 0.1333, 0.5004]], "relaxed_in": "r²SCAN+U (U = 2.3 eV on Co and 1 eV on V)", "starting_structure": "a measured one from the Crystallography Open Database"}, "values": {"infrared_active_lines": 59, "strongest_line_cm-1": 783, "its_intensity_km_per_mol": 2515, "total_intensity_km_per_mol": 11070, "highest_polar_longitudinal_frequency_cm-1": 924, "lines": [{"frequency_cm-1": 115, "symmetry": "A1 (∥ c)", "relative_intensity": 0, "raman_active": true, "kinetic_energy": "Co 57%, V 23%, O 21%"}, {"frequency_cm-1": 124, "symmetry": "A1 (∥ c)", "relative_intensity": 0, "raman_active": true, "kinetic_energy": "Co 82%"}, {"frequency_cm-1": 129, "symmetry": "A2", "relative_intensity": null, "raman_active": true, "kinetic_energy": "Co 71%, O 24%"}, {"frequency_cm-1": 134, "symmetry": "B1 (∥ a)", "relative_intensity": 0, "raman_active": true, "kinetic_energy": "Co 79%"}, {"frequency_cm-1": 138, "symmetry": "A2", "relative_intensity": null, "raman_active": true, "kinetic_energy": "Co 57%, V 24%, O 18%"}, {"frequency_cm-1": 146, "symmetry": "A2", "relative_intensity": null, "raman_active": true, "kinetic_energy": "Co 77%"}, {"frequency_cm-1": 148, "symmetry": "B2 (∥ b)", "relative_intensity": 0, "raman_active": true, "kinetic_energy": "Co 85%"}, {"frequency_cm-1": 151, "symmetry": "B1 (∥ a)", "relative_intensity": 0, "raman_active": true, "kinetic_energy": "Co 64%, O 21%"}, {"frequency_cm-1": 153, "symmetry": "A2", "relative_intensity": null, "raman_active": true, "kinetic_energy": "V 45%, O 44%", "motion": "shifts VO₄ groups"}, {"frequency_cm-1": 169, "symmetry": "A2", "relative_intensity": null, "raman_active": true, "kinetic_energy": "Co 81%, O 18%"}, {"frequency_cm-1": 171, "symmetry": "A1 (∥ c)", "relative_intensity": 0, "raman_active": true, "kinetic_energy": "V 36%, Co 34%, O 30%", "motion": "shifts VO₄ groups"}, {"frequency_cm-1": 175, "symmetry": "B1 (∥ a)", "relative_intensity": 0, "raman_active": true, "kinetic_energy": "O 46%, Co 30%, V 25%"}, {"frequency_cm-1": 176, "symmetry": "B2 (∥ b)", "relative_intensity": 0, "raman_active": true, "kinetic_energy": "Co 66%, V 19%, O 15%"}, {"frequency_cm-1": 190, "symmetry": "B2 (∥ b)", "relative_intensity": 0, "raman_active": true, "kinetic_energy": "V 36%, Co 34%, O 30%", "motion": "shifts VO₄ groups"}, {"frequency_cm-1": 193, "symmetry": "B1 (∥ a)", "relative_intensity": 0, "raman_active": true, "kinetic_energy": "Co 75%"}, {"frequency_cm-1": 198, "symmetry": "B2 (∥ b)", "relative_intensity": 0, "raman_active": true, "kinetic_energy": "V 39%, Co 37%, O 24%", "motion": "shifts VO₄ groups"}, {"frequency_cm-1": 199, "symmetry": "A1 (∥ c)", "relative_intensity": 0, "raman_active": true, "kinetic_energy": "O 48%, V 47%", "motion": "shifts VO₄ groups"}, {"frequency_cm-1": 206, "symmetry": "A1 (∥ c)", "relative_intensity": 1, "raman_active": true, "kinetic_energy": "Co 62%, O 33%"}, {"frequency_cm-1": 217, "symmetry": "B2 (∥ b)", "relative_intensity": 3, "raman_active": true, "kinetic_energy": "Co 45%, O 32%, V 23%"}, {"frequency_cm-1": 224, "symmetry": "B2 (∥ b)", "relative_intensity": 0, "raman_active": true, "kinetic_energy": "O 76%"}, {"frequency_cm-1": 236, "symmetry": "A2", "relative_intensity": null, "raman_active": true, "kinetic_energy": "Co 45%, O 40%, V 16%"}, {"frequency_cm-1": 238, "symmetry": "B1 (∥ a)", "relative_intensity": 15, "raman_active": true, "kinetic_energy": "Co 60%, O 30%"}, {"frequency_cm-1": 245, "symmetry": "A1 (∥ c)", "relative_intensity": 13, "raman_active": true, "kinetic_energy": "Co 56%, O 26%, V 19%"}, {"frequency_cm-1": 251, "symmetry": "B2 (∥ b)", "relative_intensity": 1, "raman_active": true, "kinetic_energy": "V 35%, O 33%, Co 32%"}, {"frequency_cm-1": 253, "symmetry": "A2", "relative_intensity": null, "raman_active": true, "kinetic_energy": "O 94%", "motion": "turns VO₄ groups"}, {"frequency_cm-1": 256, "symmetry": "B1 (∥ a)", "relative_intensity": 0, "raman_active": true, "kinetic_energy": "O 90%", "motion": "turns VO₄ groups"}, {"frequency_cm-1": 263, "symmetry": "A1 (∥ c)", "relative_intensity": 0, "raman_active": true, "kinetic_energy": "O 60%, V 29%"}, {"frequency_cm-1": 265, "symmetry": "B2 (∥ b)", "relative_intensity": 22, "raman_active": true, "kinetic_energy": "Co 56%, O 37%"}, {"frequency_cm-1": 270, "symmetry": "B1 (∥ a)", "relative_intensity": 0, "raman_active": true, "kinetic_energy": "O 88%", "motion": "turns VO₄ groups"}, {"frequency_cm-1": 289, "symmetry": "A1 (∥ c)", "relative_intensity": 0, "raman_active": true, "kinetic_energy": "Co 52%, O 44%"}, {"frequency_cm-1": 292, "symmetry": "B1 (∥ a)", "relative_intensity": 0, "raman_active": true, "kinetic_energy": "O 85%", "motion": "turns VO₄ groups"}, {"frequency_cm-1": 296, "symmetry": "A2", "relative_intensity": null, "raman_active": true, "kinetic_energy": "O 79%", "motion": "turns VO₄ groups"}, {"frequency_cm-1": 300, "symmetry": "A1 (∥ c)", "relative_intensity": 0, "raman_active": true, "kinetic_energy": "O 55%, Co 29%, V 16%", "motion": "stretches Co–O"}, {"frequency_cm-1": 305, "symmetry": "B2 (∥ b)", "relative_intensity": 3, "raman_active": true, "kinetic_energy": "O 71%, Co 15%", "motion": "turns VO₄ groups"}, {"frequency_cm-1": 308, "symmetry": "A2", "relative_intensity": null, "raman_active": true, "kinetic_energy": "O 85%", "motion": "stretches Co–O"}, {"frequency_cm-1": 311, "symmetry": "A1 (∥ c)", "relative_intensity": 1, "raman_active": true, "kinetic_energy": "O 46%, Co 32%, V 22%", "motion": "stretches Co–O"}, {"frequency_cm-1": 315, "symmetry": "B2 (∥ b)", "relative_intensity": 0, "raman_active": true, "kinetic_energy": "Co 41%, O 41%, V 18%", "motion": "stretches Co–O"}, {"frequency_cm-1": 322, "symmetry": "A1 (∥ c)", "relative_intensity": 1, "raman_active": true, "kinetic_energy": "O 76%", "motion": "bends VO₄ groups"}, {"frequency_cm-1": 324, "symmetry": "B2 (∥ b)", "relative_intensity": 0, "raman_active": true, "kinetic_energy": "O 73%, V 19%", "motion": "bends VO₄ groups"}, {"frequency_cm-1": 329, "symmetry": "B1 (∥ a)", "relative_intensity": 3, "raman_active": true, "kinetic_energy": "O 86%", "motion": "turns VO₄ groups"}, {"frequency_cm-1": 335, "symmetry": "A1 (∥ c)", "relative_intensity": 0, "raman_active": true, "kinetic_energy": "O 98%", "motion": "bends VO₄ groups"}, {"frequency_cm-1": 342, "symmetry": "A2", "relative_intensity": null, "raman_active": true, "kinetic_energy": "O 91%", "motion": "turns VO₄ groups"}, {"frequency_cm-1": 353, "symmetry": "A2", "relative_intensity": null, "raman_active": true, "kinetic_energy": "O 85%", "motion": "stretches Co–O"}, {"frequency_cm-1": 357, "symmetry": "A1 (∥ c)", "relative_intensity": 11, "raman_active": true, "kinetic_energy": "O 77%, Co 20%", "motion": "stretches Co–O"}, {"frequency_cm-1": 360, "symmetry": "B2 (∥ b)", "relative_intensity": 0, "raman_active": true, "kinetic_energy": "O 97%", "motion": "bends VO₄ groups"}, {"frequency_cm-1": 374, "symmetry": "B1 (∥ a)", "relative_intensity": 4, "raman_active": true, "kinetic_energy": "O 92%", "motion": "bends VO₄ groups"}, {"frequency_cm-1": 393, "symmetry": "B2 (∥ b)", "relative_intensity": 0, "raman_active": true, "kinetic_energy": "O 90%", "motion": "bends VO₄ groups"}, {"frequency_cm-1": 400, "symmetry": "A1 (∥ c)", "relative_intensity": 0, "raman_active": true, "kinetic_energy": "O 97%", "motion": "bends VO₄ groups"}, {"frequency_cm-1": 407, "symmetry": "A2", "relative_intensity": null, "raman_active": true, "kinetic_energy": "O 100%", "motion": "bends VO₄ groups"}, {"frequency_cm-1": 407, "symmetry": "B2 (∥ b)", "relative_intensity": 0, "raman_active": true, "kinetic_energy": "O 90%", "motion": "bends VO₄ groups"}, {"frequency_cm-1": 408, "symmetry": "A2", "relative_intensity": null, "raman_active": true, "kinetic_energy": "O 87%", "motion": "bends VO₄ groups"}, {"frequency_cm-1": 417, "symmetry": "B1 (∥ a)", "relative_intensity": 6, "raman_active": true, "kinetic_energy": "O 87%", "motion": "bends VO₄ groups"}, {"frequency_cm-1": 438, "symmetry": "B2 (∥ b)", "relative_intensity": 2, "raman_active": true, "kinetic_energy": "O 85%", "motion": "bends VO₄ groups"}, {"frequency_cm-1": 439, "symmetry": "B1 (∥ a)", "relative_intensity": 0, "raman_active": true, "kinetic_energy": "O 93%", "motion": "bends VO₄ groups"}, {"frequency_cm-1": 449, "symmetry": "B2 (∥ b)", "relative_intensity": 0, "raman_active": true, "kinetic_energy": "O 91%", "motion": "bends VO₄ groups"}, {"frequency_cm-1": 449, "symmetry": "B1 (∥ a)", "relative_intensity": 0, "raman_active": true, "kinetic_energy": "O 96%", "motion": "bends VO₄ groups"}, {"frequency_cm-1": 449, "symmetry": "A1 (∥ c)", "relative_intensity": 0, "raman_active": true, "kinetic_energy": "O 95%", "motion": "bends VO₄ groups"}, {"frequency_cm-1": 459, "symmetry": "A1 (∥ c)", "relative_intensity": 0, "raman_active": true, "kinetic_energy": "O 93%", "motion": "bends VO₄ groups"}, {"frequency_cm-1": 474, "symmetry": "A2", "relative_intensity": null, "raman_active": true, "kinetic_energy": "O 94%", "motion": "bends VO₄ groups"}, {"frequency_cm-1": 654, "symmetry": "A1 (∥ c)", "relative_intensity": 15, "raman_active": true, "kinetic_energy": "O 64%, V 36%", "motion": "stretches V–O antisymmetrically"}, {"frequency_cm-1": 661, "symmetry": "A1 (∥ c)", "relative_intensity": 56, "raman_active": true, "kinetic_energy": "O 66%, V 34%", "motion": "stretches V–O antisymmetrically"}, {"frequency_cm-1": 672, "symmetry": "B2 (∥ b)", "relative_intensity": 88, "raman_active": true, "kinetic_energy": "O 69%, V 31%", "motion": "stretches V–O antisymmetrically"}, {"frequency_cm-1": 702, "symmetry": "B2 (∥ b)", "relative_intensity": 0, "raman_active": true, "kinetic_energy": "O 77%, V 22%", "motion": "stretches V–O antisymmetrically"}, {"frequency_cm-1": 762, "symmetry": "A2", "relative_intensity": null, "raman_active": true, "kinetic_energy": "O 64%, V 36%", "motion": "stretches V–O antisymmetrically"}, {"frequency_cm-1": 774, "symmetry": "B1 (∥ a)", "relative_intensity": 0, "raman_active": true, "kinetic_energy": "O 63%, V 37%", "motion": "stretches V–O antisymmetrically"}, {"frequency_cm-1": 781, "symmetry": "A1 (∥ c)", "relative_intensity": 20, "raman_active": true, "kinetic_energy": "O 67%, V 32%", "motion": "stretches V–O antisymmetrically"}, {"frequency_cm-1": 783, "symmetry": "B1 (∥ a)", "relative_intensity": 100, "raman_active": true, "kinetic_energy": "O 65%, V 35%", "motion": "stretches V–O antisymmetrically"}, {"frequency_cm-1": 792, "symmetry": "A1 (∥ c)", "relative_intensity": 17, "raman_active": true, "kinetic_energy": "O 67%, V 33%", "motion": "stretches V–O antisymmetrically"}, {"frequency_cm-1": 797, "symmetry": "A2", "relative_intensity": null, "raman_active": true, "kinetic_energy": "O 64%, V 36%", "motion": "stretches V–O antisymmetrically"}, {"frequency_cm-1": 813, "symmetry": "B2 (∥ b)", "relative_intensity": 1, "raman_active": true, "kinetic_energy": "O 72%, V 27%", "motion": "stretches V–O antisymmetrically"}, {"frequency_cm-1": 825, "symmetry": "B2 (∥ b)", "relative_intensity": 21, "raman_active": true, "kinetic_energy": "O 92%", "motion": "stretches V–O"}, {"frequency_cm-1": 827, "symmetry": "A1 (∥ c)", "relative_intensity": 16, "raman_active": true, "kinetic_energy": "O 95%", "motion": "stretches V–O"}, {"frequency_cm-1": 838, "symmetry": "A1 (∥ c)", "relative_intensity": 0, "raman_active": true, "kinetic_energy": "O 96%", "motion": "stretches V–O symmetrically"}, {"frequency_cm-1": 839, "symmetry": "B2 (∥ b)", "relative_intensity": 0, "raman_active": true, "kinetic_energy": "O 89%", "motion": "stretches V–O"}, {"frequency_cm-1": 879, "symmetry": "B2 (∥ b)", "relative_intensity": 12, "raman_active": true, "kinetic_energy": "O 73%, V 27%", "motion": "stretches V–O antisymmetrically"}]}, "ground_state": {"method": "r²SCAN+U", "program": "dft", "energy_above_hull_meV_per_atom": 0, "magnetic_order": "ferromagnetic"}, "notes_on_the_results": {"notes": ["The second strongest line, at 672 cm⁻¹, is 88% as strong as the strongest, so a small error could make them change places.", "The Born charges, as means over directions and each element's atoms, are 2.51 for Co, 4.08 for V and −1.96 for O. A line's dipole needn't follow from the mean Born charges, since their principal values run from 1.66 to 3.18 for Co and from −4.10 to −0.74 for O.", "The remaining notes are on the crystal's structure and ground state.", "The crystal's relaxation began in space group Cmce with 26 atoms in the primitive cell, and didn't keep that symmetry."]}, "run_times": {"this_property": ["r²SCAN+U finite-difference Γ-point phonons with their ground state (26 atoms, 72 k-points, spin-polarised): 81 min on 16 vCPUs (AMD EPYC).", "r²SCAN+U single point with Berry-phase polarisation, 47 runs (26 atoms, 100 k-points, spin-polarised): 2.5 to 14 min each on 16 vCPUs, summing to 3.4 h.", "HSE06 single point (26 atoms, 3×3×3 k-mesh, spin-polarised): 11 min on 16 vCPUs (AMD EPYC).", "HSE06 DFPT permittivity and Born charges with their ground state (26 atoms, 3×3×3 k-mesh, spin-polarised): 48 min on 32 vCPUs (AMD EPYC).", "Together these used 104 vCPU-hours."]}}